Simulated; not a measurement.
{"formula": "Ca2Ge2Sb", "space_group": "P4/mbm", "property": "band gap", "method": {"name": "HSE06, without phonons or spin–orbit coupling, but for the values that name the coupling", "program": "dft", "known_error": "In our tests HSE06 closed several narrow gaps, of up to 0.3 eV, and an optical one of 0.75 eV. A zero can also be false where the real crystal has a lower symmetry."}, "structure": {"cell": {"a": 7.509, "c": 4.358}, "sites": [["Ca", "4g", 0.1786, 0.6786, 0], ["Ge", "4h", 0.3832, 0.8832, 0.5], ["Sb", "2b", 0, 0, 0.5]], "relaxed_in": "r²SCAN+rVV10", "starting_structure": "a calculated one from the Alexandria database"}, "values": {"band_gap_eV": 0.0, "band_gap_with_spin_orbit_eV": 0.0}, "ground_state": {"method": "r²SCAN+rVV10", "program": "dft", "energy_above_hull_meV_per_atom": 109, "band_gap_eV": 0.0, "band_gap_with_spin_orbit_eV": 0.0, "magnetic_order": "none"}, "notes_on_the_results": {"notes": ["When HSE06 is made self-consistent with spin–orbit coupling, there is still no gap."]}, "run_times": {"this_property": ["HSE06 single point with band energies (10 atoms, 54 k-points, bands at 11 k-points): 24 s on 16 vCPUs (AMD EPYC).", "r²SCAN+SOC single point with band energies (10 atoms, 128 k-points, with a search for the band edges over many further k-points): 17 s on 16 vCPUs (AMD EPYC).", "HSE06+SOC single point with band energies (10 atoms, 54 k-points, bands at 4 k-points): 1.8 min on 32 vCPUs (Intel Xeon).", "r²SCAN single point, 2 runs (10 atoms): 7 s (54 k-points) and 17 s (350 k-points) on 4 vCPUs (AMD EPYC).", "r²SCAN single point with band energies (10 atoms, 180 k-points, bands at 118 k-points): 9 s on 16 vCPUs (AMD EPYC).", "Together these used 71 vCPU-minutes."]}}